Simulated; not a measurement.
{"formula": "Sr5Al5Ge", "space_group": "P-6m2", "property": "electric field gradients and quadrupole couplings", "method": {"name": "r²SCAN", "program": "dft", "known_error": "In our tests on 74 crystals, 83 quadrupole couplings of various elements lay typically 10% from the measured ones, and within 25% four times in five, though small ones can be far off."}, "notes": ["The gradients are for atoms at rest. Vzz is the tensor's principal value of largest size. A coupling is the size of eQVzz/h, for the isotope's tabulated quadrupole moment Q (Stone, IAEA, INDC(NDS)-0833, 2021). A site's number counts its element's sites in the structure's order."], "caution": "Some of these results are doubtful; see the notes after them.", "structure": {"cell": {"a": 5.761, "c": 10.729}, "sites": [["Sr", "1a", 0, 0, 0], ["Sr", "2h", "1/3", "2/3", 0.3205], ["Sr", "2i", "2/3", "1/3", 0.1917], ["Al", "2g", 0, 0, 0.3074], ["Al", "3k", 0.8277, 0.1723, 0.5], ["Ge", "1c", "1/3", "2/3", 0]], "relaxed_in": "r²SCAN", "starting_structure": "a calculated one from the Alexandria database"}, "values": {"sites": {"Sr1": {"Vzz_1e21_V_per_m2": -3.8, "asymmetry": 0.0, "isotope": "87Sr", "quadrupole_coupling_size_MHz": 28.0, "highest_NQR_line_MHz": 4.67}, "Sr2": {"Vzz_1e21_V_per_m2": -0.71, "asymmetry": 0.0, "isotope": "87Sr", "quadrupole_coupling_size_MHz": 5.22, "highest_NQR_line_MHz": 0.871}, "Sr3": {"Vzz_1e21_V_per_m2": -0.49, "asymmetry": 0.0, "isotope": "87Sr", "quadrupole_coupling_size_MHz": 3.64, "highest_NQR_line_MHz": 0.606}, "Al1": {"Vzz_1e21_V_per_m2": -1.13, "asymmetry": 0.0, "Vzz_axis": "along c", "isotope": "27Al", "quadrupole_coupling_size_MHz": 4.0, "highest_NQR_line_MHz": 1.2}, "Al2": {"Vzz_1e21_V_per_m2": -0.75, "asymmetry": 0.61, "Vzz_axis": "along c", "isotope": "27Al", "quadrupole_coupling_size_MHz": 2.67, "highest_NQR_line_MHz": 0.754}, "Ge": {"Vzz_1e21_V_per_m2": null}}}, "ground_state": {"method": "r²SCAN", "program": "dft", "energy_above_hull_meV_per_atom": 28, "magnetic_order": "none"}, "notes_on_the_results": {"notes": ["In 10²¹ V/m², Vzz comes out as +0.73 (asymmetry 0.00) at Ge. That isn't given as a value, since it changes much with the k-points.", "At Al1, a coarser mesh of k-points changes the gradient by 5%.", "At Al2, a coarser mesh of k-points changes the gradient by 6%.", "By Löwdin's projections, Al1's p orbital along the axis of Vzz holds 0.82 electrons, and the two across it 0.76 each on average; Al2's p orbital along the axis of Vzz holds 0.77 electrons, and the two across it 0.72 each on average. These counts move charge from anions to cations, so they compare only between sites with like neighbours, and to about 0.03 electron. In our tests an imbalance of under 0.2 electron followed the gradient poorly.", "At Sr1, Sr2 and Sr3, a coarser mesh of k-points may change the gradient by up to a quarter, or by 0.04 × 10²¹ V/m² where it is small."]}, "run_times": {"this_property": ["r²SCAN single point with electric field gradients (11 atoms, 726 k-points): 10 s on 16 vCPUs (AMD EPYC).", "r²SCAN single point with electric field gradients (11 atoms, 405 k-points): 21 s on 4 vCPUs (AMD EPYC).", "r²SCAN single point (11 atoms, 405 k-points): 30 s on 4 vCPUs (AMD EPYC).", "Together these used 6.1 vCPU-minutes."]}}